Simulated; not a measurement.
{"material": "amorphous SiO₂/largely crystalline HfO₂ with an oxide layer of 75% Lu and 25% Sn", "family": "dipole layers between amorphous silica and largely crystalline hafnia", "design": {"dopant": "Sn", "codopant": "Lu", "share": 75}, "added_cations_1e14_per_cm2": {"Lu": 5.44, "Sn": 1.81}, "method": "Learned potentials made this structure. NEP89 quenched the two films, and PET-MAD relaxed them, and then, with every mass set to 25 u, melted the middle of the stack at 5000 K, held it at 3200 K for 4.5 ps, cooled it to 1400 K in 9 ps and then to 100 K, and relaxed it. r²SCAN at 500 eV (PAW, Γ point, dipole correction) then relaxed it for up to 12 steps, towards 0.12 eV/Å. Atoms tagged 0 stayed where the potentials put them, and those tagged 2 moved as one body. The undoped stacks' and crystalline oxides' values were calculated beforehand in the DFT code, with the same PAW files. A threshold shift is the vacuum step of a blank, which is the same stack with a layer of HfO₂, less this stack's.", "check_against_measurements": "This method missed its check: for six elements, differences between mean shifts were 0.32 V off, where 0.25 was allowed and predicting no change gives 0.44. That supports a large change's direction, and not its size. The other quantities are unchecked. No measured shift was compared for Lu. No measured shift was compared for Sn.", "limits": "There is no silicon channel, gate metal or fixed charge, and the layer was put at the interface by hand. The potentials have no explicit long-range electrostatics. PET-MAD's energies favour large dipoles more than r²SCAN's do, so it probably exaggerates differences between layers. The slab's free faces can set its gap. The melt's height is fixed by an assumed volume for each oxide, which the added thickness mostly repeats.", "note": "This is one small glass. Its step scatters from glass to glass by 0.6 to 1.2 V, depending on the layer, so only the mean of many is a prediction. A state's shares are as the DFT code divides it among the atoms, and another division would give other shares.", "zero_of_the_shifts": "The blank only adds HfO₂ to HfO₂, which should shift nothing, yet its vacuum step lies 0.26 ± 0.05 V from that of the stack with no layer, for an unknown cause. So the zero of these shifts is unsure by about that much, and those from the blank were mostly more negative than the measured ones.", "threshold_shift_of_all_cells_V": {"mean": -0.332, "standard_error": 0.072, "cells": 120, "mean_from_the_stack_with_no_layer": -0.061}, "r2SCAN": {"vacuum_step_hafnia_less_silica_eV": 0.111, "slab_gap_eV": 2.621, "highest_filled_state_shares": {"Si": 0.0, "O": 0.95, "Hf": 0.05, "Lu": 0.0, "Sn": 0.0}, "lowest_empty_state_shares": {"Si": 0.02, "O": 0.59, "Hf": 0.05, "Lu": 0.03, "Sn": 0.32}, "threshold_shift_V": -1.963, "largest_force_left_eV_per_angstrom": 0.114, "dopants": {"Lu": {"effective_coordination_number": 4.92, "oxygen_bond_angstrom": 2.187, "share_of_its_oxygens_on_Si": 0.3, "share_of_its_oxygens_on_Hf": 0.74}, "Sn": {"effective_coordination_number": 5.15, "oxygen_bond_angstrom": 2.034, "share_of_its_oxygens_on_Si": 0.11, "share_of_its_oxygens_on_Hf": 0.78}}, "Si_O_Si_bridges": 43, "oxygens_on_one_Si": 10, "O_O_bonds": 0}, "structure_from_the_learned_potentials": {"cell_angstrom": [10.5, 10.5, 29.0], "elements": "Si Si Si O O O O O Si O O O O O O O O O Si O Si O O O Si O O O O O Si O Si O O Si Si O Si Si Si O O O Si O O O Si O O Si O Si Si O O O O O O O O Si O O O Si Si O Si Si Hf O O Hf Hf O Hf O O O O O O Hf O Hf O Hf Hf O O Hf Hf O O O O Hf O O Hf O O O O Hf Hf Hf O Hf O O O O O Hf O O O O O Hf O Hf Hf O Hf O O O Hf O Hf O O O O O Hf O O O O Lu O Lu O O O O O O O O Lu Lu Lu O Sn Lu Sn O O", "tags": "101000110010010110110100101010110101100011110110011011010001100101011000122122212221121222221212122211121121112211112121112121221111222221211121111111111111111111111", "positions_angstrom": [[5.968, 7.554, 11.249], [5.356, 6.507, 5.818], [5.625, 1.418, 9.119], [4.18, 5.397, 5.657], [1.628, 4.806, 5.586], [1.114, 8.47, 7.752], [6.51, 1.03, 12.216], [8.539, 4.05, 15.886], [8.049, 5.33, 6.03], [6.78, 2.412, 8.483], [0.422, 2.215, 13.3], [6.089, 2.103, 5.966], [2.906, 4.525, 7.881], [3.07, 1.568, 12.336], [0.042, 10.028, 5.954], [8.567, 2.542, 12.807], [4.993, 6.586, 12.246], [6.75, 5.894, 5.225], [2.781, 5.621, 9.094], [7.321, 6.683, 11.367], [1.043, 8.726, 6.16], [5.464, 7.778, 9.756], [2.514, 9.02, 5.601], [9.442, 9.755, 8.286], [0.705, 1.874, 9.39], [4.476, 9.098, 7.504], [6.006, 9.022, 11.893], [7.927, 3.803, 6.538], [3.374, 9.888, 10.788], [8.487, 1.21, 6.735], [0.244, 4.598, 10.145], [2.102, 1.281, 9.827], [0.017, 8.71, 8.91], [10.45, 4.136, 11.665], [3.513, 2.834, 5.944], [3.331, 1.047, 10.862], [10.022, 2.592, 12.041], [0.571, 7.324, 5.5], [4.574, 1.642, 6.318], [4.758, 7.742, 8.338], [7.027, 2.092, 13.286], [10.127, 1.719, 10.652], [4.649, 1.843, 10.334], [8.423, 9.737, 11.473], [0.358, 5.767, 5.939], [0.871, 3.453, 9.242], [0.8, 8.988, 10.332], [5.62, 6.753, 7.401], [9.351, 6.058, 8.464], [1.311, 5.795, 9.867], [9.236, 4.964, 9.627], [4.083, 9.208, 5.924], [3.673, 5.299, 10.433], [3.433, 6.102, 11.839], [9.804, 0.37, 7.158], [9.572, 7.44, 9.315], [4.896, 7.964, 5.199], [0.142, 5.61, 7.559], [4.504, 1.344, 7.922], [6.462, 0.15, 9.75], [2.895, 5.121, 12.986], [0.369, 1.413, 7.862], [4.37, 0.25, 5.5], [2.714, 4.535, 14.539], [9.456, 5.36, 5.203], [2.658, 7.5, 11.626], [3.315, 7.041, 8.505], [2.112, 9.027, 11.391], [6.921, 10.257, 11.291], [8.207, 6.273, 7.35], [3.06, 4.377, 6.258], [7.349, 2.369, 6.947], [1.389, 4.844, 19.598], [9.922, 5.247, 23.745], [6.425, 8.054, 23.8], [1.078, 7.283, 14.928], [1.175, 9.205, 23.369], [9.924, 10.496, 23.746], [8.173, 3.954, 23.374], [6.284, 3.487, 13.439], [1.174, 7.735, 21.979], [1.172, 5.21, 21.787], [2.922, 5.247, 23.74], [9.989, 4.31, 18.891], [9.997, 1.398, 20.103], [2.924, 1.371, 22.27], [8.777, 1.155, 17.016], [8.176, 9.204, 23.373], [6.421, 2.804, 23.801], [6.423, 1.368, 22.276], [1.173, 3.955, 23.368], [8.171, 2.483, 21.987], [8.574, 9.191, 16.082], [2.924, 6.621, 22.27], [10.186, 4.836, 16.858], [4.682, 10.46, 21.788], [6.52, 6.432, 20.111], [2.925, 8.057, 23.796], [4.679, 5.211, 21.789], [4.674, 3.954, 23.371], [7.373, 3.766, 18.869], [5.205, 5.882, 17.761], [0.716, 7.807, 18.877], [8.174, 7.734, 21.984], [1.115, 6.049, 17.935], [6.341, 1.387, 20.232], [8.173, 5.207, 21.79], [2.841, 9.559, 16.959], [7.964, 7.278, 15.744], [1.168, 0.359, 19.716], [4.676, 7.735, 21.982], [9.921, 1.368, 22.273], [0.967, 8.568, 16.748], [3.852, 7.948, 17.639], [0.484, 3.08, 16.437], [5.275, 8.902, 19.544], [8.173, 10.458, 21.791], [8.232, 5.445, 19.611], [6.423, 5.245, 23.748], [2.138, 9.107, 19.221], [3.024, 7.919, 15.22], [1.337, 5.277, 15.078], [1.172, 10.46, 21.786], [1.936, 0.923, 13.848], [9.927, 8.056, 23.797], [4.686, 7.054, 19.37], [4.677, 9.205, 23.371], [1.171, 2.484, 21.979], [4.619, 6.952, 16.07], [8.096, 7.115, 13.781], [8.089, 6.078, 17.624], [2.787, 6.439, 20.046], [6.425, 6.618, 22.274], [4.674, 2.485, 21.981], [9.923, 6.619, 22.272], [6.424, 10.495, 23.749], [2.925, 10.497, 23.739], [9.99, 6.64, 20.091], [2.922, 2.807, 23.794], [2.972, 0.325, 15.418], [4.844, 0.283, 19.544], [2.948, 1.126, 20.18], [9.924, 2.806, 23.798], [10.02, 9.415, 18.784], [1.656, 9.772, 12.737], [9.131, 7.858, 12.019], [6.426, 0.654, 17.958], [2.491, 2.291, 16.955], [2.673, 2.943, 14.8], [6.389, 5.981, 15.333], [7.279, 1.318, 14.744], [9.876, 6.684, 15.876], [6.123, 8.564, 15.899], [2.389, 3.531, 18.676], [0.208, 0.411, 15.081], [1.296, 0.632, 17.659], [6.709, 4.51, 16.987], [9.506, 2.222, 15.145], [6.702, 5.529, 13.256], [3.928, 5.166, 15.396], [10.163, 10.182, 16.867], [8.081, 1.743, 19.128], [6.982, 10.427, 16.266], [3.854, 0.573, 17.789], [0.289, 7.528, 13.214]]}, "structure_after_r2SCAN": {"cell_angstrom": [10.5, 10.5, 29.0], "elements": "Si Si Si O O O O O Si O O O O O O O O O Si O Si O O O Si O O O O O Si O Si O O Si Si O Si Si Si O O O Si O O O Si O O Si O Si Si O O O O O O O O Si O O O Si Si O Si Si Hf O O Hf Hf O Hf O O O O O O Hf O Hf O Hf Hf O O Hf Hf O O O O Hf O O Hf O O O O Hf Hf Hf O Hf O O O O O Hf O O O O O Hf O Hf Hf O Hf O O O Hf O Hf O O O O O Hf O O O O Lu O Lu O O O O O O O O Lu Lu Lu O Sn Lu Sn O O", "tags": "101000110010010110110100101010110101100011110110011011010001100101011000122122212221121222221212122211121121112211112121112121221111222221211121111111111111111111111", "positions_angstrom": [[6.092, 7.536, 11.185], [5.356, 6.507, 5.818], [5.646, 1.39, 9.103], [4.18, 5.397, 5.657], [1.628, 4.806, 5.586], [1.114, 8.47, 7.752], [6.628, 1.024, 12.126], [8.647, 4.188, 15.653], [8.049, 5.33, 6.03], [6.78, 2.412, 8.483], [0.436, 2.21, 13.245], [6.089, 2.103, 5.966], [2.906, 4.525, 7.881], [2.974, 1.611, 12.184], [0.042, 10.028, 5.954], [8.586, 2.692, 12.626], [5.167, 6.527, 12.164], [6.75, 5.894, 5.225], [2.819, 5.617, 9.097], [7.453, 6.678, 11.202], [1.043, 8.726, 6.16], [5.496, 7.787, 9.73], [2.514, 9.02, 5.601], [9.442, 9.755, 8.286], [0.774, 1.887, 9.353], [4.476, 9.098, 7.504], [6.14, 8.999, 11.843], [7.927, 3.803, 6.538], [3.384, 9.874, 10.727], [8.487, 1.21, 6.735], [0.302, 4.61, 10.113], [2.19, 1.266, 9.655], [0.017, 8.71, 8.91], [10.552, 4.155, 11.63], [3.513, 2.834, 5.944], [3.341, 1.024, 10.77], [10.087, 2.621, 11.982], [0.571, 7.324, 5.5], [4.574, 1.642, 6.318], [4.758, 7.742, 8.338], [7.122, 2.111, 13.188], [10.225, 1.72, 10.619], [4.7, 1.805, 10.331], [8.529, 9.764, 11.299], [0.358, 5.767, 5.939], [0.918, 3.467, 9.201], [0.829, 8.938, 10.325], [5.62, 6.753, 7.401], [9.351, 6.058, 8.464], [1.351, 5.815, 9.845], [9.276, 4.952, 9.613], [4.083, 9.208, 5.924], [3.746, 5.261, 10.389], [3.593, 6.082, 11.803], [9.804, 0.37, 7.158], [9.575, 7.438, 9.302], [4.896, 7.964, 5.199], [0.142, 5.61, 7.559], [4.504, 1.344, 7.922], [6.491, 0.106, 9.671], [3.107, 5.066, 12.934], [0.369, 1.413, 7.862], [4.37, 0.25, 5.5], [2.836, 4.538, 14.479], [9.456, 5.36, 5.203], [2.828, 7.474, 11.528], [3.315, 7.041, 8.505], [2.173, 8.966, 11.374], [7.012, 10.246, 11.204], [8.207, 6.273, 7.35], [3.06, 4.377, 6.258], [7.349, 2.369, 6.947], [1.447, 5.026, 19.429], [10.093, 5.545, 23.487], [6.596, 8.352, 23.542], [1.255, 7.369, 14.653], [1.346, 9.503, 23.111], [10.095, 10.795, 23.488], [8.344, 4.252, 23.116], [6.303, 3.458, 13.387], [1.345, 8.033, 21.721], [1.343, 5.509, 21.529], [3.093, 5.545, 23.482], [10.098, 4.495, 18.696], [10.197, 1.653, 19.863], [3.095, 1.669, 22.012], [8.997, 1.21, 16.907], [8.347, 9.502, 23.116], [6.592, 3.102, 23.543], [6.594, 1.666, 22.018], [1.344, 4.253, 23.111], [8.342, 2.782, 21.729], [8.743, 9.246, 16.025], [3.095, 6.919, 22.013], [10.31, 5.031, 16.647], [4.853, 10.758, 21.53], [6.69, 6.745, 19.854], [3.096, 8.355, 23.538], [4.85, 5.509, 21.531], [4.845, 4.253, 23.113], [7.523, 3.997, 18.678], [5.39, 6.034, 17.581], [1.138, 7.93, 18.69], [8.345, 8.032, 21.727], [1.269, 6.169, 17.707], [6.499, 1.669, 19.986], [8.344, 5.506, 21.532], [3.111, 9.84, 16.905], [8.093, 7.374, 15.564], [1.334, 0.558, 19.494], [4.847, 8.033, 21.724], [10.092, 1.667, 22.015], [1.286, 8.695, 16.54], [3.887, 8.0, 17.29], [0.586, 3.239, 16.348], [5.345, 9.166, 19.105], [8.344, 10.757, 21.533], [8.381, 5.696, 19.368], [6.594, 5.543, 23.49], [2.475, 9.384, 19.004], [3.245, 7.533, 14.638], [1.456, 5.34, 14.93], [1.343, 10.758, 21.529], [2.019, 0.918, 13.783], [10.098, 8.354, 23.539], [4.841, 7.277, 19.088], [4.848, 9.503, 23.113], [1.342, 2.782, 21.722], [4.713, 6.951, 15.802], [8.259, 7.141, 13.602], [8.239, 6.214, 17.356], [2.862, 6.753, 19.758], [6.596, 6.916, 22.016], [4.845, 2.784, 21.723], [10.094, 6.918, 22.014], [6.595, 10.793, 23.492], [3.096, 10.796, 23.481], [10.208, 6.846, 19.825], [3.093, 3.105, 23.537], [3.203, 0.128, 15.127], [5.006, 0.571, 19.319], [3.111, 1.382, 19.924], [10.095, 3.104, 23.54], [10.381, 9.546, 18.668], [1.736, 9.697, 12.732], [9.26, 7.867, 11.841], [6.613, 0.874, 17.753], [2.625, 2.591, 16.873], [2.719, 2.93, 14.671], [6.493, 6.049, 15.103], [7.48, 1.346, 14.615], [10.041, 6.853, 15.649], [6.294, 8.651, 15.717], [2.556, 3.768, 18.584], [0.325, 0.446, 14.948], [1.519, 0.812, 17.425], [6.79, 4.593, 16.786], [9.634, 2.317, 15.087], [6.964, 5.454, 13.113], [4.026, 4.994, 15.49], [10.383, 10.219, 16.734], [8.28, 1.979, 18.923], [7.156, 10.484, 16.145], [4.079, 0.973, 17.518], [0.458, 7.403, 12.919]]}, "run_times": ["melt and quench of 2 cells with the learned potential PET-MAD, 64 runs (165 atoms): 3,863 to 7,156 s each on 4 vCPUs (AMD EPYC).", "r²SCAN relaxation, 128 runs (165 atoms): 141 to 1,082 s each on 16 vCPUs (AMD EPYC, Intel Xeon).", "HSE06 single point, 4 runs (165 atoms): 471 to 678 s each on 16 vCPUs (AMD EPYC)."]}